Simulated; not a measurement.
{"formula": "CsP2IO8", "space_group": "C2/m", "property": "band gap", "method": {"name": "HSE06, without phonons or spin–orbit coupling, but for the values that name the coupling", "program": "dft", "known_error": "In our tests on 150 semiconductors to which it gave 1 to 4 eV, HSE06 missed the measured gap by 0.3 eV on average, and was up to about 1 eV too narrow in ionic ones."}, "notes": ["HSE06's band edges were sought on its k-mesh, at points where the ground state's bands lie at or near their edges, and where its own levels pointed to a narrower gap. So a place that symmetry doesn't fix is usually taken from those bands, and is only rough.", "The change that spin–orbit coupling makes to the gap is from HSE06 made self-consistent with it.", "In our tests on 16 gaps under 4 eV, HSE06 with the coupling was 0.2 eV narrower than measured on average, and it can be 1 eV narrower in an ionic crystal.", "Coordinates of k are in the reciprocal axes of the conventional cell."], "values": {"band_gap_eV": 3.66, "gap_type": "indirect", "valence_top_at": "near k = (0, 0.4, 0.5)", "conduction_bottom_at": "zone-boundary point k = (1, 0, −0.5)", "least_direct_gap_eV": 3.94, "least_direct_gap_at": "zone-boundary point k = (0, 0, 0.5)", "band_gap_with_spin_orbit_eV": 3.37, "least_direct_gap_with_spin_orbit_eV": 3.58}, "structure": {"cell": {"a": 8.324, "b": 5.35, "c": 8.983, "beta": 96.42}, "sites": [["Cs", "2a", 0, 0, 0], ["P", "4i", 0.3764, 0, 0.6886], ["I", "2c", 0, 0, 0.5], ["O", "4i", 0.2482, 0, 0.5469], ["O", "4i", 0.3151, 0, 0.8367], ["O", "8j", 0.0139, 0.2649, 0.33]], "relaxed_in": "r²SCAN", "starting_structure": "a calculated one from the Alexandria database"}, "ground_state": {"method": "r²SCAN", "program": "dft", "energy_above_hull_meV_per_atom": 29, "band_gap_eV": 2.92, "band_gap_with_spin_orbit_eV": 2.66, "magnetic_order": "none"}, "run_times": {"this_property": ["HSE06 single point with band energies, 2 runs (12 atoms): 8 s (18 k-points, bands at 3 k-points) and 15 s (50 k-points, bands at 8 k-points) on 16 vCPUs (AMD EPYC).", "HSE06+SOC single point with band energies (12 atoms, 18 k-points, bands at 3 k-points): 51 s on 16 vCPUs (AMD EPYC).", "Together these used 20 vCPU-minutes."]}}